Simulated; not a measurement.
{"pair": "F–Tc", "atomic_numbers": [9, 43], "series": ["Short-range repulsion between F and another atom", "Short-range repulsion between Tc and another atom"], "about": "The energy of two neutral atoms as they're pushed together, over that of the separate atoms in the same method. It sets how an ion scatters and slows in plasma etching, sputtering and implantation. Each value is that of the lowest electronic state found with the nuclei at rest. A real collision can be too fast to stay in that state, and can eject electrons, and in a solid the neighbours change the last few eV.", "method": "All-electron calculations in PySCF, spin-unrestricted, with scalar relativity (spin-free X2C), Gaussian nuclei, density fitting and no spin–orbit coupling. The basis is Dyall's uncontracted all-electron triple-zeta one, to which we added even-tempered diffuse functions, and d and f functions in its gaps. It has no counterpoise correction. Of the functionals, r²SCAN is the main one, and only ωB97M-V has a term for dispersion.", "search": "At each distance r²SCAN searched the spins and the numbers of filled σ, π, δ and φ orbitals, in the like double-zeta basis, with real orbitals and the symmetry C2v. It moved one electron at a time, tried the neighbouring distances' configurations and orbitals, and tried opposite spins on the two atoms. The other methods ranked up to twelve of its configurations within 2 eV of its lowest, in that basis. Its own lowest few and each of theirs were then run in the triple-zeta basis, where each method gives its lowest. They all start from r²SCAN's orbitals, so they can miss a state that it puts higher or lacks, as where Hartree–Fock would part the two spins further, or slide into another of the same symmetry. No solution's stability was tested, so one may be a saddle point, and too high. For each free atom, up to eight within 2 eV were run in every method. A d-block atom was also run from every high-spin filling of its s and d orbitals, and of their hybrids. Under about 100 eV, Hartree–Fock then made a like search of its own for the pair, and gives the lower of its two results. MP2 and CCSD(T) weren't run on that search's states. Since r²SCAN doesn't keep Tc's d⁵s², every method, with MP2 and CCSD(T), was also run under about 15 eV from the free atoms' Hartree–Fock orbitals, with Tc in that state and any spins opposed, and gives its lowest result.", "correlated_methods": "CCSD(T) is unrestricted MP2 in the triple-zeta basis, plus the difference between CCSD(T) and MP2 in the double-zeta one, without its highest empty orbitals. For the pair it's the lowest over the configurations that are lowest in r²SCAN, ωB97M-V or MP2. A run with an amplitude over 0.6 has broken down, and isn't counted, for the pair or for an atom. CCSD(T) also needs the same Hartree–Fock determinant in both bases. So under 100 eV it isn't given where a jump in the difference between their MP2 correlation energies suggests otherwise, as at about 0.2% of points. MP2 and CCSD(T) correlate the outer 32 of the 52 electrons, and are given only at distances where a gap still lies between those and the rest. In MP2 tests of four heavy pairs that freeze shallow shells, that raised the repulsion by up to 4% at 20 to 110 eV, and by up to 16% at a few eV.", "formulas": "ZBL, Kr–C and Molière aren't calculations of this pair. They're the general screened Coulomb formulas that simulators of sputtering and implantation use, with the last two on Firsov's screening length, as in SDTrimSP's manual (Mutzke et al., report IPP 2019-02).", "numerical_checks": "A sample of 89 pairs was searched again, about twice as widely. Atoms with open d shells are the hardest to search, and there is one such atom in 39 of those pairs, and two in 14. Of the sample's 1845 distances, the second search was over 0.05 eV lower at 5 (at worst by 0.08 eV, for Mg–La at 2.2 Å, or 4% of its energy of 2.11 eV), and the first at 4 (at worst by 0.12 eV, for Br–Zr at 2 Å, or 7.1% of its energy of -1.67 eV). At 24 test geometries of 12 pairs, a much finer grid, exact integrals on the same density, and dropping fewer nearly dependent functions each moved r²SCAN's repulsion by at most 0.004 eV, and at most 0.7%.", "lab_check": "This sort of pair hasn't been checked against measurements, which we have only for pairs of noble gases. Pairs of noble gases missed our check against 26 curves of 14 pairs, which were fitted to the scattering of fast beams between 1954 and 1974, and mostly come from one review (Leonas, Sov. Phys. Usp. 15, 266 (1973)). At the middles of those curves, from 0.4 to 78 eV, r²SCAN's closest approach is off by a mean 5.4% (the mark was 5%, the signed mean is +3.7% and the worst 13%), CCSD(T)'s by 5.4% and the ZBL formula's by 9.7%. In its changes between pairs, of a mean 0.61 Å, r²SCAN is off by 21% (the mark was a third), with the right sign in 219 of the 222 over 0.1 Å.", "doubts": ["Some of these results are doubtful; see the notes after them."], "free_atoms_in_r²SCAN": {"F": {"spin": 1, "highest_filled_level_eV": -10.77}, "Tc": {"spin": 5, "highest_filled_level_eV": -3.62}}, "energies_eV": [{"distance_Å": 0.2, "r²SCAN": 7364.3, "LDA": 7351.9, "PBE0": 7362.8, "ωB97M-V": 7365.3, "Hartree–Fock": 7374.2, "ZBL": 7282.6, "Kr–C": 7232.8, "Molière": 7003.6}, {"distance_Å": 0.25, "r²SCAN": 4589.0, "LDA": 4578.7, "PBE0": 4587.5, "ωB97M-V": 4589.5, "Hartree–Fock": 4596.2, "ZBL": 4531.7, "Kr–C": 4542.9, "Molière": 4479.4}, {"distance_Å": 0.3, "r²SCAN": 2988.0, "LDA": 2979.1, "PBE0": 2986.6, "ωB97M-V": 2988.2, "Hartree–Fock": 2993.4, "MP2": 2988.9, "CCSD(T)": 2989.6, "ZBL": 2981.8, "Kr–C": 3018.6, "Molière": 3057.9}, {"distance_Å": 0.35, "r²SCAN": 2031.9, "LDA": 2023.9, "PBE0": 2030.7, "ωB97M-V": 2032.1, "Hartree–Fock": 2036.6, "MP2": 2032.3, "CCSD(T)": 2033.0, "ZBL": 2044.7, "Kr–C": 2087.0, "Molière": 2185.5}, {"distance_Å": 0.4, "r²SCAN": 1438.3, "LDA": 1431.0, "PBE0": 1437.2, "ωB97M-V": 1438.6, "Hartree–Fock": 1442.7, "MP2": 1438.5, "CCSD(T)": 1439.3, "ZBL": 1448.1, "Kr–C": 1486.8, "Molière": 1614.4}, {"distance_Å": 0.45, "r²SCAN": 1050.3, "LDA": 1043.7, "PBE0": 1049.4, "ωB97M-V": 1050.7, "Hartree–Fock": 1054.7, "MP2": 1050.5, "CCSD(T)": 1051.3, "ZBL": 1052.6, "Kr–C": 1084.8, "Molière": 1221.8}, {"distance_Å": 0.5, "r²SCAN": 778.7, "LDA": 772.9, "PBE0": 777.9, "ωB97M-V": 779.1, "Hartree–Fock": 783.1, "MP2": 778.8, "CCSD(T)": 779.6, "ZBL": 781.7, "Kr–C": 807.2, "Molière": 941.6}, {"distance_Å": 0.6, "r²SCAN": 424.4, "LDA": 419.5, "PBE0": 423.4, "ωB97M-V": 424.2, "Hartree–Fock": 427.3, "MP2": 423.7, "CCSD(T)": 424.2, "ZBL": 453.7, "Kr–C": 468.7, "Molière": 581.2}, {"distance_Å": 0.7, "r²SCAN": 231.9, "LDA": 227.9, "PBE0": 231.1, "ωB97M-V": 231.6, "Hartree–Fock": 234.6, "MP2": 231.2, "CCSD(T)": 231.6, "ZBL": 277.3, "Kr–C": 286.1, "Molière": 371.5}, {"distance_Å": 0.8, "r²SCAN": 130.7, "LDA": 127.1, "PBE0": 130.0, "ωB97M-V": 130.3, "Hartree–Fock": 133.5, "MP2": 130.0, "CCSD(T)": 130.5, "ZBL": 176.1, "Kr–C": 181.5, "Molière": 243.1}, {"distance_Å": 0.9, "r²SCAN": 75.99, "LDA": 72.65, "PBE0": 75.34, "ωB97M-V": 75.54, "Hartree–Fock": 79.16, "MP2": 75.35, "CCSD(T)": 75.82, "ZBL": 115.2, "Kr–C": 118.6, "Molière": 161.8}, {"distance_Å": 1.0, "r²SCAN": 44.84, "LDA": 41.59, "PBE0": 44.27, "ωB97M-V": 44.38, "Hartree–Fock": 48.48, "MP2": 44.24, "CCSD(T)": 44.74, "ZBL": 77.22, "Kr–C": 79.33, "Molière": 109.1}, {"distance_Å": 1.1, "r²SCAN": 26.12, "LDA": 22.93, "PBE0": 25.63, "ωB97M-V": 25.67, "Hartree–Fock": 30.18, "MP2": 25.51, "CCSD(T)": 26.04, "ZBL": 52.79, "Kr–C": 54.03, "Molière": 74.32}, {"distance_Å": 1.2, "r²SCAN": 14.55, "LDA": 11.46, "PBE0": 14.15, "ωB97M-V": 14.11, "Hartree–Fock": 18.87, "MP2": 13.91, "CCSD(T)": 14.44, "ZBL": 36.72, "Kr–C": 37.33, "Molière": 51.06}, {"distance_Å": 1.3, "r²SCAN": 6.923, "LDA": 4.516, "PBE0": 6.975, "ωB97M-V": 7.035, "Hartree–Fock": 10.56, "MP2": 6.841, "CCSD(T)": 7.3, "ZBL": 25.94, "Kr–C": 26.08, "Molière": 35.32}, {"distance_Å": 1.4, "r²SCAN": 1.648, "LDA": -0.059, "PBE0": 1.733, "ωB97M-V": 2.023, "Hartree–Fock": 5.125, "MP2": 2.107, "CCSD(T)": 2.539, "ZBL": 18.58, "Kr–C": 18.39, "Molière": 24.58}, {"distance_Å": 1.5, "r²SCAN": -1.509, "LDA": -3.072, "PBE0": -1.401, "ωB97M-V": -1.155, "Hartree–Fock": 1.804, "MP2": -1.018, "CCSD(T)": -0.731, "ZBL": 13.49, "Kr–C": 13.07, "Molière": 17.19}, {"distance_Å": 1.6, "r²SCAN": -3.273, "LDA": -4.716, "PBE0": -3.153, "ωB97M-V": -2.957, "Hartree–Fock": -0.623, "MP2": -2.761, "CCSD(T)": -2.575, "ZBL": 9.909, "Kr–C": 9.34, "Molière": 12.08}], "closest_approach": {"about": "The turning point of a head-on collision with that energy in the centre-of-mass frame, by interpolating each method's energies.", "values": [{"energy_eV": 1, "distance_Å": {"r²SCAN": 1.417, "LDA": 1.373, "PBE0": 1.419, "ωB97M-V": 1.427, "Hartree–Fock": 1.526, "MP2": 1.43, "CCSD(T)": 1.441, "ZBL": 2.468, "Kr–C": 2.297, "Molière": 2.333}, "formulas'_errors_in_%_of_r²SCAN's_distance": {"ZBL": 74.2, "Kr–C": 62.2, "Molière": 64.7}, "of_the_methods_but_Hartree–Fock": {"spread_in_%_of_r²SCAN's_distance": 4.8, "against_ZBL": "all stop the atoms closer together"}}, {"energy_eV": 3, "distance_Å": {"r²SCAN": 1.369, "LDA": 1.329, "PBE0": 1.371, "ωB97M-V": 1.377, "Hartree–Fock": 1.461, "MP2": 1.378, "CCSD(T)": 1.389, "ZBL": 2.024, "Kr–C": 1.949, "Molière": 2.005}, "formulas'_errors_in_%_of_r²SCAN's_distance": {"ZBL": 47.8, "Kr–C": 42.3, "Molière": 46.4}, "of_the_methods_but_Hartree–Fock": {"spread_in_%_of_r²SCAN's_distance": 4.4, "against_ZBL": "all stop the atoms closer together"}}, {"energy_eV": 10, "distance_Å": {"r²SCAN": 1.255, "LDA": 1.217, "PBE0": 1.253, "ωB97M-V": 1.253, "Hartree–Fock": 1.308, "MP2": 1.25, "CCSD(T)": 1.257, "ZBL": 1.597, "Kr–C": 1.58, "Molière": 1.654}, "formulas'_errors_in_%_of_r²SCAN's_distance": {"ZBL": 27.3, "Kr–C": 25.9, "Molière": 31.8}, "of_the_methods_but_Hartree–Fock": {"spread_in_%_of_r²SCAN's_distance": 3.2, "against_ZBL": "all stop the atoms closer together"}}, {"energy_eV": 30, "distance_Å": {"r²SCAN": 1.075, "LDA": 1.056, "PBE0": 1.072, "ωB97M-V": 1.072, "Hartree–Fock": 1.101, "MP2": 1.071, "CCSD(T)": 1.074, "ZBL": 1.258, "Kr–C": 1.261, "Molière": 1.345}, "formulas'_errors_in_%_of_r²SCAN's_distance": {"ZBL": 17.0, "Kr–C": 17.3, "Molière": 25.1}, "of_the_methods_but_Hartree–Fock": {"spread_in_%_of_r²SCAN's_distance": 1.7, "against_ZBL": "all stop the atoms closer together"}}, {"energy_eV": 100, "distance_Å": {"r²SCAN": 0.849, "LDA": 0.843, "PBE0": 0.848, "ωB97M-V": 0.848, "Hartree–Fock": 0.854, "MP2": 0.848, "CCSD(T)": 0.848, "ZBL": 0.935, "Kr–C": 0.942, "Molière": 1.022}, "formulas'_errors_in_%_of_r²SCAN's_distance": {"ZBL": 10.1, "Kr–C": 11.0, "Molière": 20.5}, "of_the_methods_but_Hartree–Fock": {"spread_in_%_of_r²SCAN's_distance": 0.7, "against_ZBL": "all stop the atoms closer together"}}, {"energy_eV": 300, "distance_Å": {"r²SCAN": 0.657, "LDA": 0.655, "PBE0": 0.656, "ωB97M-V": 0.657, "Hartree–Fock": 0.658, "MP2": 0.657, "CCSD(T)": 0.657, "ZBL": 0.683, "Kr–C": 0.69, "Molière": 0.75}, "formulas'_errors_in_%_of_r²SCAN's_distance": {"ZBL": 4.0, "Kr–C": 5.0, "Molière": 14.1}, "of_the_methods_but_Hartree–Fock": {"spread_in_%_of_r²SCAN's_distance": 0.4, "against_ZBL": "all stop the atoms closer together"}}, {"energy_eV": 1000, "distance_Å": {"r²SCAN": 0.4581, "LDA": 0.457, "PBE0": 0.4579, "ωB97M-V": 0.4582, "Hartree–Fock": 0.4588, "MP2": 0.4581, "CCSD(T)": 0.4583, "ZBL": 0.4584, "Kr–C": 0.4635, "Molière": 0.4882}, "formulas'_errors_in_%_of_r²SCAN's_distance": {"ZBL": 0.1, "Kr–C": 1.2, "Molière": 6.6}, "of_the_methods_but_Hartree–Fock": {"spread_in_%_of_r²SCAN's_distance": 0.3, "against_ZBL": "all stop the atoms closer together"}}, {"energy_eV": 3000, "distance_Å": {"r²SCAN": 0.2995, "LDA": 0.2991, "PBE0": 0.2994, "ωB97M-V": 0.2995, "Hartree–Fock": 0.2997, "ZBL": 0.2992, "Kr–C": 0.3008, "Molière": 0.3027}, "formulas'_errors_in_%_of_r²SCAN's_distance": {"ZBL": -0.1, "Kr–C": 0.4, "Molière": 1.1}, "of_the_methods_but_Hartree–Fock": {"spread_in_%_of_r²SCAN's_distance": 0.1, "against_ZBL": "they disagree on the sign"}}]}, "momentum_transfer_cross_section": {"about": "The classical scattering integral of 1 − cos θ over the impact area, at that energy in the centre-of-mass frame, by our own quadrature. A calculated curve counts only where it's positive, so the pair's attraction is left out. The nuclear stopping is the energy that the moving atom loses to one at rest, integrated over the impact area, and so is that area times half its loss in a head-on collision. It's for the elements' mean masses, and leaves out electronic stopping.", "values": [{"energy_eV": 100, "area_Å²": {"r²SCAN": 2.67, "LDA": 2.61, "PBE0": 2.65, "ωB97M-V": 2.66, "Hartree–Fock": 2.72, "MP2": 2.65, "CCSD(T)": 2.66, "ZBL": 3.31, "Kr–C": 3.36, "Molière": 3.92}, "formulas'_errors_in_%_of_r²SCAN's_area": {"ZBL": 24.1, "Kr–C": 26.0, "Molière": 47.0}, "nuclear_stopping": {"F on Tc": {"energy_in_the_laboratory_eV": 119, "eV_Å²": {"r²SCAN": 86.7, "ZBL": 108.0}}, "Tc on F": {"energy_in_the_laboratory_eV": 615, "eV_Å²": {"r²SCAN": 447.0, "ZBL": 555.0}}}}, {"energy_eV": 300, "area_Å²": {"r²SCAN": 1.63, "LDA": 1.62, "PBE0": 1.63, "ωB97M-V": 1.63, "Hartree–Fock": 1.64, "MP2": 1.63, "CCSD(T)": 1.63, "ZBL": 1.84, "Kr–C": 1.87, "Molière": 2.22}, "formulas'_errors_in_%_of_r²SCAN's_area": {"ZBL": 12.7, "Kr–C": 14.9, "Molière": 36.3}, "nuclear_stopping": {"F on Tc": {"energy_in_the_laboratory_eV": 358, "eV_Å²": {"r²SCAN": 159.0, "ZBL": 179.0}}, "Tc on F": {"energy_in_the_laboratory_eV": 1846, "eV_Å²": {"r²SCAN": 819.0, "ZBL": 923.0}}}}, {"energy_eV": 1000, "area_Å²": {"r²SCAN": 0.855, "LDA": 0.851, "PBE0": 0.854, "ωB97M-V": 0.855, "Hartree–Fock": 0.856, "MP2": 0.855, "CCSD(T)": 0.855, "ZBL": 0.868, "Kr–C": 0.887, "Molière": 1.02}, "formulas'_errors_in_%_of_r²SCAN's_area": {"ZBL": 1.5, "Kr–C": 3.8, "Molière": 19.4}, "nuclear_stopping": {"F on Tc": {"energy_in_the_laboratory_eV": 1194, "eV_Å²": {"r²SCAN": 278.0, "ZBL": 282.0}}, "Tc on F": {"energy_in_the_laboratory_eV": 6153, "eV_Å²": {"r²SCAN": 1430.0, "ZBL": 1450.0}}}}, {"energy_eV": 3000, "area_Å²": {"r²SCAN": 0.393, "LDA": 0.392, "PBE0": 0.393, "ωB97M-V": 0.394, "Hartree–Fock": 0.394, "ZBL": 0.393, "Kr–C": 0.4, "Molière": 0.425}, "formulas'_errors_in_%_of_r²SCAN's_area": {"ZBL": -0.2, "Kr–C": 1.6, "Molière": 8.0}, "nuclear_stopping": {"F on Tc": {"energy_in_the_laboratory_eV": 3582, "eV_Å²": {"r²SCAN": 384.0, "ZBL": 383.0}}, "Tc on F": {"energy_in_the_laboratory_eV": 18460, "eV_Å²": {"r²SCAN": 1980.0, "ZBL": 1970.0}}}}]}, "electronic_states": {"about": "In r²SCAN. The screening is the energy as a share of the bare nuclei's repulsion. The spin is the excess of electrons with one spin over those with the other, or 2S. Where S² is well over S(S + 1), the determinant mixes several spin states, and its spin needn't be the true ground state's. Other methods' spins are given where their lowest configuration's differs. A dipole is positive if the second atom's end is. The next configuration's energy is over the lowest's, and is given only where one that was run lies within 1 eV. It has to differ in its numbers of σ, π, δ or φ electrons, or of doubly filled orbitals.", "values": [{"distance_Å": 0.2, "screening": 0.264, "electrons": "23 σ, 21 π, 8 δ", "spin": 2, "S²": 2.0, "highest_filled_level_eV": -3.56, "dipole_D": -0.23, "spin_in_other_methods": {"LDA": 0, "ωB97M-V": 0}, "next_configuration_eV": 0.24, "starts_tried": 11}, {"distance_Å": 0.25, "screening": 0.206, "electrons": "23 σ, 21 π, 8 δ", "spin": 2, "S²": 2.0, "highest_filled_level_eV": -3.63, "dipole_D": 0.1, "next_configuration_eV": 0.56, "starts_tried": 13}, {"distance_Å": 0.3, "screening": 0.161, "electrons": "23 σ, 21 π, 8 δ", "spin": 2, "S²": 2.0, "highest_filled_level_eV": -3.87, "dipole_D": 0.1, "next_configuration_eV": 0.45, "starts_tried": 12}, {"distance_Å": 0.35, "screening": 0.128, "electrons": "23 σ, 21 π, 8 δ", "spin": 2, "S²": 2.0, "highest_filled_level_eV": -3.95, "dipole_D": -0.09, "next_configuration_eV": 0.23, "starts_tried": 12}, {"distance_Å": 0.4, "screening": 0.103, "electrons": "23 σ, 21 π, 8 δ", "spin": 2, "S²": 2.01, "highest_filled_level_eV": -3.99, "dipole_D": -0.37, "next_configuration_eV": 0.19, "starts_tried": 12}, {"distance_Å": 0.45, "screening": 0.0848, "electrons": "23 σ, 21 π, 8 δ", "spin": 2, "S²": 2.01, "highest_filled_level_eV": -4.0, "dipole_D": -1.04, "next_configuration_eV": 0.35, "starts_tried": 13}, {"distance_Å": 0.5, "screening": 0.0699, "electrons": "23 σ, 21 π, 8 δ", "spin": 2, "S²": 2.01, "highest_filled_level_eV": -3.88, "dipole_D": -2.33, "next_configuration_eV": 0.67, "starts_tried": 12}, {"distance_Å": 0.6, "screening": 0.0457, "electrons": "24 σ, 20 π, 8 δ", "spin": 0, "S²": 0.0, "highest_filled_level_eV": -3.91, "dipole_D": -1.73, "spin_in_other_methods": {"Hartree–Fock": 2}, "next_configuration_eV": 0.12, "starts_tried": 11}, {"distance_Å": 0.7, "screening": 0.0291, "electrons": "24 σ, 20 π, 8 δ", "spin": 0, "S²": 0.0, "highest_filled_level_eV": -4.0, "dipole_D": -2.42, "spin_in_other_methods": {"Hartree–Fock": 2}, "next_configuration_eV": 0.51, "starts_tried": 9}, {"distance_Å": 0.8, "screening": 0.0188, "electrons": "24 σ, 20 π, 8 δ", "spin": 0, "S²": 0.0, "highest_filled_level_eV": -3.95, "dipole_D": -3.42, "next_configuration_eV": 0.73, "starts_tried": 8}, {"distance_Å": 0.9, "screening": 0.0123, "electrons": "24 σ, 20 π, 8 δ", "spin": 0, "S²": 0.0, "highest_filled_level_eV": -3.97, "dipole_D": -3.97, "next_configuration_eV": 0.99, "starts_tried": 8}, {"distance_Å": 1.0, "screening": 0.00805, "electrons": "24 σ, 20 π, 8 δ", "spin": 0, "S²": 0.0, "highest_filled_level_eV": -4.08, "dipole_D": -3.8, "starts_tried": 12}, {"distance_Å": 1.1, "screening": 0.00515, "electrons": "24 σ, 20 π, 8 δ", "spin": 0, "S²": 0.0, "highest_filled_level_eV": -4.25, "dipole_D": -3.19, "next_configuration_eV": 0.92, "starts_tried": 14}, {"distance_Å": 1.2, "screening": 0.00313, "electrons": "24 σ, 20 π, 8 δ", "spin": 0, "S²": 0.0, "highest_filled_level_eV": -4.4, "dipole_D": -2.37, "next_configuration_eV": 0.4, "starts_tried": 17}, {"distance_Å": 1.3, "screening": 0.00161, "electrons": "23 σ, 22 π, 7 δ", "spin": 4, "S²": 6.0, "highest_filled_level_eV": -3.77, "dipole_D": -1.73, "spin_in_other_methods": {"LDA": 0, "ωB97M-V": 0, "MP2": 0, "CCSD(T)": 0}, "next_configuration_eV": 0.28, "starts_tried": 27}, {"distance_Å": 1.4, "screening": 0.000414, "electrons": "23 σ, 22 π, 7 δ", "spin": 4, "S²": 6.0, "highest_filled_level_eV": -3.68, "dipole_D": -0.72, "next_configuration_eV": 0.57, "starts_tried": 17}, {"distance_Å": 1.5, "screening": -0.000406, "electrons": "23 σ, 22 π, 7 δ", "spin": 4, "S²": 6.0, "highest_filled_level_eV": -3.61, "dipole_D": 0.24, "next_configuration_eV": 0.43, "starts_tried": 20}, {"distance_Å": 1.6, "screening": -0.00094, "electrons": "23 σ, 22 π, 7 δ", "spin": 4, "S²": 6.0, "highest_filled_level_eV": -3.61, "dipole_D": 1.15, "spin_in_other_methods": {"Hartree–Fock": 6}, "next_configuration_eV": 0.33, "starts_tried": 20}]}, "convergence_with_the_basis": [{"distance_Å": 0.3, "r²SCAN_eV": {"double_zeta": 3001.7, "triple_zeta": 2988.0, "quadruple_zeta": 2986.6}, "triple_over_quadruple_in_%": 0.0}, {"distance_Å": 0.7, "r²SCAN_eV": {"double_zeta": 235.1, "triple_zeta": 231.9, "quadruple_zeta": 231.3}, "triple_over_quadruple_in_%": 0.3}, {"distance_Å": 1.1, "r²SCAN_eV": {"double_zeta": 26.67, "triple_zeta": 26.12, "quadruple_zeta": 25.98}, "triple_over_quadruple_in_%": 0.5}, {"distance_Å": 1.4, "r²SCAN_eV": {"double_zeta": 1.8, "triple_zeta": 1.648, "quadruple_zeta": 1.621}, "triple_over_quadruple_in_%": 1.7}], "against_VASP": {"about": "How close VASP's PAW files can come. These are other runs than those above: r²SCAN without spin and with Fermi smearing of 0.3 eV, for the pair and its atoms, so that both codes treat spin and occupations alike. The values are free energies. VASP had its PBE-made files, a cubic box of 11 Å and the stated cutoff. Its error is against PySCF with all electrons, and includes those of its frozen cores, its overlapping spheres, its cutoff and its box, and that of PySCF's basis. The box's reached 3.5% in tests with Cs, at 3 eV. VASP's error is given as a percentage only where the all-electron repulsion is over 3 eV. A null is a run that didn't converge or finish, as VASP's may not where its spheres overlap far.", "values": [{"distance_Å": 0.8, "all_electrons_eV": 127.4, "VASP_eV": {"F and Tc at 400 eV": 91.53, "F and Tc_pv at 400 eV": 176.9, "F_h_GW and Tc_sv_GW at 900 eV": 138.5}, "error_in_%": {"F and Tc at 400 eV": -28.2, "F and Tc_pv at 400 eV": 38.8, "F_h_GW and Tc_sv_GW at 900 eV": 8.6}}, {"distance_Å": 0.9, "all_electrons_eV": 72.76, "VASP_eV": {"F and Tc at 400 eV": 54.09, "F and Tc_pv at 400 eV": 101.7, "F_h_GW and Tc_sv_GW at 900 eV": 76.53}, "error_in_%": {"F and Tc at 400 eV": -25.7, "F and Tc_pv at 400 eV": 39.7, "F_h_GW and Tc_sv_GW at 900 eV": 5.2}}, {"distance_Å": 1.0, "all_electrons_eV": 41.63, "VASP_eV": {"F and Tc at 400 eV": 30.22, "F and Tc_pv at 400 eV": 54.09, "F_h_GW and Tc_sv_GW at 900 eV": 43.15}, "error_in_%": {"F and Tc at 400 eV": -27.4, "F and Tc_pv at 400 eV": 29.9, "F_h_GW and Tc_sv_GW at 900 eV": 3.7}}, {"distance_Å": 1.1, "all_electrons_eV": 22.88, "VASP_eV": {"F and Tc at 400 eV": 15.36, "F and Tc_pv at 400 eV": 25.86, "F_h_GW and Tc_sv_GW at 900 eV": 23.57}, "error_in_%": {"F and Tc at 400 eV": -32.8, "F and Tc_pv at 400 eV": 13.1, "F_h_GW and Tc_sv_GW at 900 eV": 3.0}}, {"distance_Å": 1.2, "all_electrons_eV": 11.2, "VASP_eV": {"F and Tc at 400 eV": 6.539, "F and Tc_pv at 400 eV": 10.62, "F_h_GW and Tc_sv_GW at 900 eV": 11.47}, "error_in_%": {"F and Tc at 400 eV": -41.6, "F and Tc_pv at 400 eV": -5.1, "F_h_GW and Tc_sv_GW at 900 eV": 2.5}}, {"distance_Å": 1.3, "all_electrons_eV": 3.859, "VASP_eV": {"F and Tc at 400 eV": 1.403, "F and Tc_pv at 400 eV": 2.81, "F_h_GW and Tc_sv_GW at 900 eV": 3.959}, "error_in_%": {"F and Tc at 400 eV": -63.6, "F and Tc_pv at 400 eV": -27.2, "F_h_GW and Tc_sv_GW at 900 eV": 2.6}}, {"distance_Å": 1.4, "all_electrons_eV": -0.704, "VASP_eV": {"F and Tc at 400 eV": -1.711, "F and Tc_pv at 400 eV": -1.315, "F_h_GW and Tc_sv_GW at 900 eV": -0.664}}, {"distance_Å": 1.5, "all_electrons_eV": -3.447, "VASP_eV": {"F and Tc at 400 eV": -3.716, "F and Tc_pv at 400 eV": -3.67, "F_h_GW and Tc_sv_GW at 900 eV": -3.425}}, {"distance_Å": 1.6, "all_electrons_eV": -4.994, "VASP_eV": {"F and Tc at 400 eV": -4.985, "F and Tc_pv at 400 eV": -5.043, "F_h_GW and Tc_sv_GW at 900 eV": -4.976}}, {"distance_Å": 1.8, "all_electrons_eV": -6.051, "VASP_eV": {"F and Tc at 400 eV": -5.984, "F and Tc_pv at 400 eV": -6.035, "F_h_GW and Tc_sv_GW at 900 eV": -6.036}}, {"distance_Å": 2.0, "all_electrons_eV": -5.847, "VASP_eV": {"F and Tc at 400 eV": -5.817, "F and Tc_pv at 400 eV": -5.831, "F_h_GW and Tc_sv_GW at 900 eV": -5.83}}]}, "notes_on_the_results": {"doubts": ["r²SCAN's lowest free Tc atom has a hybrid of s and dz², where Hartree–Fock's and CCSD(T)'s is d⁵s². So their curves end in unlike atoms, and r²SCAN's last few eV are less sure, as are the formulas' errors against them.", "At 1.6 Å a coupled-cluster amplitude is over 0.25, so one determinant describes the pair poorly, and MP2 and CCSD(T) are less sure there."]}, "run_times": ["a free atom's levels in PySCF, in r²SCAN and then Hartree–Fock, to choose its frozen core, 2 runs (1 atoms): 3 to 6 s each on 16 vCPUs (AMD EPYC).", "all-electron runs of a free atom in PySCF: a search of its configurations in r²SCAN, and then LDA, PBE0, ωB97M-V, Hartree–Fock, MP2 and CCSD(T), 2 runs (1 atoms): 6 to 303 s each on 16 vCPUs (AMD EPYC).", "all-electron runs of the pair at each distance in PySCF: a search of its configurations in r²SCAN, and then LDA, PBE0, ωB97M-V, Hartree–Fock, MP2 and CCSD(T) (2 atoms): 2,083 s on 32 vCPUs (AMD EPYC).", "a search of the pair's configurations, in all-electron Hartree–Fock in PySCF (2 atoms): 622 s on 16 vCPUs (AMD EPYC).", "all-electron runs of a free atom in PySCF, from each high-spin filling of its s and d orbitals: r²SCAN, LDA, PBE0, ωB97M-V, Hartree–Fock, MP2 and CCSD(T) (1 atoms): 911 s on 16 vCPUs (AMD EPYC).", "all-electron runs of the pair in PySCF, in each method, from its free atoms' Hartree–Fock orbitals (2 atoms): 569 s on 16 vCPUs (Intel Xeon).", "all-electron r²SCAN single points without spin in PySCF, of the pair and its atoms (2 atoms): 105 s on 16 vCPUs (Intel Xeon)."]}